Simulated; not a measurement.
{"formula": "Pt7CuGe2", "space_group": "I4/mmm", "property": "Bader charges", "method": {"name": "r²SCAN, with Bader's analysis of the density", "program": "our DFT code", "known_error": "In our tests on over 100 crystals, our DFT code's and VASP's mean charges of an element differed by 0.01 e in the median, and by about 0.3 e at most, in perchlorates, where our DFT code's match a calculation with all the electrons."}, "notes": ["Sites are numbered by element in the order of the structure's list, and are given only where an element's atoms differ by 0.05 e or more.", "A Bader charge is not an oxidation state: in a salt it's usually smaller, and in an alloy it also counts how the atoms share the space.", "Our own script averages the atoms' charges, and gives any maximum of the density on a bond between two like atoms of a non-metal or metalloid to those atoms.", "Electrons between the atoms, as in an electride, count as an atom's unless the density has a maximum there.", "The values leave out spin–orbit coupling."], "values": {"mean_charges_e": {"Pt": -0.32, "Cu": 0.52, "Ge": 0.86}, "charges_of_unlike_sites_e": {"Pt1": -0.21, "Pt2": -0.42, "Pt3": -0.3}, "mean_basin_volumes_Å3": {"Pt": 18.0, "Cu": 10.3, "Ge": 10.9}}, "structure": {"cell": {"a": 3.941, "c": 20.308}, "sites": [["Pt", "2a", 0, 0, 0], ["Pt", "4d", 0, 0.5, 0.25], ["Pt", "8g", 0, 0.5, 0.0954], ["Cu", "2b", 0, 0, 0.5], ["Ge", "4e", 0, 0, 0.1724]], "relaxed_in": "r²SCAN", "starting_structure": "a calculated one from the Alexandria database"}, "ground_state": {"method": "r²SCAN", "program": "our DFT code", "energy_above_hull_meV_per_atom": 27, "magnetic_order": "none"}, "run_times": {"this_property": ["Our DFT code, r²SCAN single point with Bader charges (10 atoms, 675 k-points): 37 s on 4 vCPUs (AMD EPYC)."]}}